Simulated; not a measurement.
{"material": "amorphous Ge₂₀Te₅₃Se₂₇", "family": "infrared chalcogenide glasses", "design": {"base": "Te", "second": "Ge", "second_percent": 20, "third": "Se", "third_percent": 27, "fourth": null, "fourth_percent": 0}, "nominal_atomic_percent": {"Ge": 20.0, "Se": 27.0, "Te": 53.0}, "method": "One cell of this glass, which learned potentials quenched from the melt and DFT then relaxed. One cell's values scatter about the glass's. The melts were cooled under a load, which was chosen to bring six trial glasses near their measured densities. So fast a quench leaves more disorder than a real glass has, and the composition may really crystallise or unmix. VASP then calculated the cells in r²SCAN+rVV10 at one k-point, without spin. A cell counts as relaxed if no force is over 0.15 eV/Å. A learned potential proposes how the ions follow a strain or a field, and directions in which it slides are pinned. That can leave one cell's modulus a fifth too high. The moduli are Voigt's averages, an upper bound. Neighbours are counted within 0.4 Å of the sum of their covalent radii but not across four-membered rings, and their means are over the atoms. The mean bond length averages each kind of bond's median. The formation energy is from the elements' crystals and molecules, whose runs had their own cutoff and k-meshes, with no correction. The electrons' responses are plain r²SCAN's. The spectrum is of independent electrons on a finer mesh, with the empty bands raised by HSE06's shift. Tauc's line is fitted where α is 100,000 to 400,000 per cm. The index is at 1550 nm, from that spectrum alone. The index leaves out the defects' absorption, below the Tauc gap or under 0.25 eV in r²SCAN. A nearly gapless cell's index can be a fifth from the others'.", "check_against_measurements": {"summary": "Against measurements on chalcogenide films and glasses, this method's mean error, and its root-mean-square error in a change, were: density 3% low and 4% (32 cases, and 1 with no value); Young's modulus 14% low and 20% (32 cases); index 7% high and 11% (18 cases); dielectric constant κ 4% high and 24% (8 cases, and 2 with no value); Tauc gap 22% low and 29% (27 cases). Over amorphous materials of all sorts, they were 1% high and 2% for 50 bond lengths, and 1% high and 13% for 53 coordination numbers. Between like materials the Tauc gap did no better than predicting no change. There were too few cases to judge dielectric constant κ. No formation energy or thermal conductivity was compared.", "properties": {"density": {"bar": "met", "least_change_taken_as_resolved": "10%"}, "Young's modulus": {"bar": "missed, with an error in a change of 20%, against a bar of 13% and 44% for predicting no change", "least_change_taken_as_resolved": "22%"}, "refractive index": {"bar": "missed, with an error in a change of 11%, against a bar of 3.5% and 22% for predicting no change", "least_change_taken_as_resolved": "13%"}, "mean bond length": {"bar": "missed, with an error in a change of 2.7% among films, against a bar of 2% and 22% for predicting no change", "least_change_taken_as_resolved": "4%"}, "mean coordination number": {"bar": "missed, with an error in a change of 13% (15% among films), against a bar of 10% and 69% for predicting no change", "least_change_taken_as_resolved": "17%"}}, "failed": {"Tauc gap, between like materials": "an error in a change of 29%, against a bar of 9% and 24% for predicting no change"}}, "atoms_in_the_cell": {"Ge": 20, "Se": 27, "Te": 53}, "density_g_per_cm3": 5.048, "youngs_modulus_gpa": 17.907, "mean_coordination": 2.42, "mean_bond_length_angstrom": 2.573, "formation_energy_ev_per_atom": -0.034, "refractive_index": 3.455, "tauc_gap_ev": 0.921, "bulk_modulus_gpa": 12.724, "shear_modulus_gpa": 7.075, "hse06_gap_between_levels_at_gamma_ev": 0.547, "failures": ["It gave no response to a field. Its ε∞ was very uneven or far too large, as a level in the gap can make it, and is left out."], "structure_from_the_learned_potential": {"cubic_cell_side_angstrom": 14.998, "positions_angstrom": {"Ge": [[14.796, 5.998, 9.037], [5.571, 3.352, 14.84], [13.546, 12.592, 0.181], [6.809, 0.503, 4.734], [0.392, 1.849, 4.726], [0.493, 14.074, 14.607], [3.383, 1.791, 4.686], [7.297, 6.168, 13.45], [11.501, 7.435, 8.898], [4.97, 6.915, 4.833], [7.114, 5.707, 2.134], [9.456, 2.156, 4.856], [14.201, 2.077, 1.229], [13.408, 11.371, 3.104], [1.887, 3.457, 7.663], [5.208, 13.249, 10.277], [10.812, 6.929, 12.401], [2.519, 12.045, 12.588], [14.04, 12.843, 11.818], [2.101, 4.001, 14.413]], "Se": [[2.603, 13.021, 14.745], [7.461, 2.329, 6.149], [13.359, 1.796, 3.504], [6.339, 7.165, 0.375], [6.008, 4.335, 12.677], [12.493, 13.382, 2.178], [1.862, 14.991, 5.041], [1.714, 5.863, 7.632], [7.611, 3.591, 1.13], [1.894, 3.26, 3.547], [13.941, 12.73, 9.493], [5.717, 4.872, 3.903], [1.05, 0.618, 1.276], [9.579, 5.465, 13.842], [14.891, 4.222, 0.421], [14.382, 10.545, 1.074], [5.113, 1.194, 3.19], [11.135, 5.646, 10.429], [13.118, 6.516, 7.408], [3.798, 4.383, 1.052], [14.762, 2.664, 6.839], [4.032, 2.92, 6.68], [2.532, 2.114, 13.175], [10.084, 3.877, 3.321], [0.385, 10.998, 12.499], [14.987, 14.965, 12.447], [8.874, 0.29, 3.522]], "Te": [[12.732, 9.539, 9.803], [11.462, 1.868, 6.527], [8.419, 11.658, 9.611], [2.486, 6.855, 4.009], [2.185, 9.197, 6.931], [11.433, 5.253, 5.045], [2.368, 11.481, 8.533], [1.46, 8.102, 14.365], [9.696, 11.722, 4.291], [12.181, 14.73, 9.412], [10.444, 11.148, 7.776], [14.866, 7.978, 10.742], [5.022, 0.888, 14.323], [4.572, 12.081, 4.492], [14.562, 9.7, 6.252], [2.78, 13.974, 10.821], [8.638, 7.3, 3.564], [11.959, 1.998, 12.517], [7.182, 7.939, 11.547], [6.129, 0.509, 9.438], [10.22, 2.262, 9.05], [8.766, 14.585, 9.279], [5.182, 11.229, 8.588], [3.509, 9.402, 0.745], [11.965, 1.212, 0.182], [2.286, 9.459, 3.197], [7.599, 0.072, 0.191], [9.308, 8.001, 7.619], [7.19, 10.874, 1.009], [6.281, 12.305, 12.478], [5.397, 7.623, 7.352], [5.7, 12.948, 2.076], [8.615, 14.608, 12.644], [13.092, 7.135, 13.605], [11.298, 13.806, 6.891], [7.407, 4.516, 9.399], [11.613, 9.718, 4.091], [9.634, 12.033, 1.505], [9.235, 2.331, 12.325], [2.389, 6.076, 12.796], [13.949, 5.302, 3.985], [4.804, 5.651, 9.138], [14.445, 3.759, 10.369], [4.37, 10.238, 12.397], [6.409, 8.912, 3.937], [2.048, 2.883, 10.205], [6.217, 13.485, 6.253], [9.546, 9.18, 12.182], [11.886, 12.39, 13.197], [0.025, 12.102, 4.973], [13.785, 7.662, 2.577], [11.629, 6.911, 1.008], [8.461, 5.395, 7.05]]}}, "structure_relaxed_by_dft": {"cubic_cell_side_angstrom": 15.043, "positions_angstrom": {"Ge": [[14.89, 5.677, 9.132], [5.568, 3.31, 14.743], [13.543, 12.558, 0.18], [6.708, 0.473, 4.655], [0.447, 1.876, 4.829], [0.397, 14.063, 14.594], [3.439, 1.913, 4.575], [7.149, 6.288, 13.534], [11.539, 7.151, 8.996], [5.016, 6.977, 4.888], [6.954, 5.715, 2.059], [9.467, 2.034, 4.798], [14.236, 2.022, 1.284], [13.367, 11.489, 3.204], [2.071, 3.389, 7.693], [5.36, 13.3, 10.559], [10.663, 7.092, 12.626], [2.511, 12.053, 12.642], [14.045, 12.708, 11.789], [2.082, 3.884, 14.429]], "Se": [[2.52, 13.044, 14.795], [7.515, 2.222, 6.174], [13.443, 1.78, 3.591], [5.953, 7.128, 0.375], [5.957, 4.419, 12.647], [12.412, 13.43, 2.109], [1.999, 0.053, 4.922], [1.66, 5.77, 7.594], [7.545, 3.599, 1.059], [1.831, 3.413, 3.652], [13.972, 12.619, 9.461], [5.686, 4.903, 3.944], [1.024, 0.557, 1.219], [9.396, 5.742, 14.142], [14.9, 4.17, 0.391], [14.448, 10.629, 1.233], [5.163, 1.358, 3.06], [10.929, 5.644, 10.752], [12.957, 5.735, 7.711], [3.768, 4.106, 1.052], [14.99, 2.408, 7.073], [4.175, 2.964, 6.579], [2.458, 1.997, 13.162], [9.958, 3.834, 3.326], [0.412, 10.931, 12.52], [14.912, 14.863, 12.404], [8.772, 0.243, 3.412]], "Te": [[12.889, 9.258, 9.665], [11.581, 1.932, 6.43], [8.934, 12.404, 9.695], [2.535, 7.02, 4.055], [2.27, 9.302, 6.92], [11.392, 5.093, 5.034], [2.6, 11.541, 8.628], [1.372, 8.014, 14.514], [9.657, 11.931, 4.25], [12.48, 14.872, 9.393], [10.376, 11.222, 7.659], [14.852, 7.661, 10.837], [5.186, 0.829, 14.063], [4.522, 11.851, 4.417], [14.714, 10.221, 6.642], [2.865, 13.994, 10.897], [8.64, 7.28, 3.309], [12.195, 3.158, 13.169], [7.123, 7.957, 11.526], [6.351, 0.593, 9.933], [10.442, 2.193, 9.035], [8.443, 14.762, 8.234], [5.403, 11.365, 8.743], [3.387, 9.49, 0.697], [12.042, 1.23, 0.142], [2.267, 9.618, 3.214], [7.768, 0.083, 14.936], [9.442, 7.912, 7.667], [7.217, 10.778, 1.02], [6.233, 12.278, 12.849], [5.377, 7.682, 7.418], [5.486, 12.719, 1.993], [9.391, 14.906, 12.717], [12.963, 7.374, 13.775], [11.428, 13.957, 6.965], [7.371, 4.508, 9.362], [11.555, 9.937, 4.391], [9.619, 12.068, 1.452], [9.644, 2.545, 12.157], [2.362, 6.037, 12.918], [13.668, 5.05, 3.477], [4.747, 5.668, 9.143], [14.895, 3.443, 10.547], [4.403, 10.262, 12.422], [6.469, 8.914, 3.86], [2.517, 2.817, 10.206], [6.007, 13.553, 6.253], [9.364, 9.341, 12.284], [11.942, 12.07, 13.222], [0.008, 12.374, 4.931], [13.826, 7.699, 2.741], [11.584, 7.749, 1.167], [8.4, 5.381, 7.013]]}}, "run_times": ["melt and quench on a learned NEP in LAMMPS, and an anneal on PET-MAD-S 1.6, 6 runs (100 atoms): 1,042 to 1,147 s each on 4 vCPUs (AMD EPYC).", "r²SCAN+rVV10 relaxation in VASP, 6 runs (100 atoms): 1,031 to 1,864 s each on 16 vCPUs (AMD EPYC, Intel Xeon).", "r²SCAN response to a field in VASP, 4 runs (100 atoms): 2,059 to 6,875 s each on 16 vCPUs (AMD EPYC).", "r²SCAN+rVV10 force constants in VASP, 4 runs (100 atoms): 828 to 1,121 s each on 16 vCPUs (AMD EPYC).", "r²SCAN+rVV10 elastic constants in VASP, 6 runs (100 atoms): 949 to 1,805 s each on 16 vCPUs (AMD EPYC).", "HSE06 levels in VASP, 4 runs (100 atoms): 276 to 388 s each on 16 vCPUs (AMD EPYC).", "r²SCAN optical spectrum in VASP, 4 runs (100 atoms): 406 to 1,507 s each on 16 vCPUs (AMD EPYC, Intel Xeon)."]}